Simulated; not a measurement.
{"material": "amorphous Ga₀.₉Dy₀.₁O₁.₅ on SiGe₃", "family": "amorphous insulators on silicon, germanium and other cubic channels", "design": {"channel": "SiGe3", "host": "Ga", "guest": "Dy", "share": 0.1, "nitrogen": 0}, "what": "one periodic stack of amorphous Ga₀.₉Dy₀.₁O₁.₅ and SiGe₃(001), with two interfaces", "formula": "Dy6Ga52Ge64O103Si24", "method": "A stack is periodic, with two abrupt interfaces on SiGe₃(001), and has no native oxide, interlayer, hydrogen or fixed charge. The insulator has just enough extra anions to take the electrons of the faces' cut bonds. The channel is an unstrained, ordered cell of eight atoms, and not a random alloy. The insulator was melted and quenched between the faces by the learned potential PET-MAD, with every mass set to 25 u, under restraints that keep the channel whole, its back bonds free of anions, the anions apart and the film unpolarised. Then r²SCAN relaxed it for up to about eight steps at one k-point, with the channel's inner planes held, and lined up the two sides by the potentials at their atoms. The insulator's edges are medians over 6 cells of the glass alone, which PET-MAD quenched and r²SCAN relaxed. They are from PBE0 with 1/ε∞ of exact exchange, in one snapshot of PET-MAD's zero-point and 300 K vibrations. The channel's edges are HSE06's at r²SCAN's lattice, with the valence edge raised as spin–orbit coupling raises r²SCAN's. The code is our DFT code, but for the channel's lattice and spin–orbit shift and the glass's ε∞, which are VASP's.", "check_against_measurements": {"summary": "This method failed its check, against internal photoemission from one group on 12 channels and photoemission from seven groups on silicon. Between channels, a change in the insulator's conduction edge over the channel's valence edge was 0.68 eV off (root mean square), where 0.5 was allowed and predicting no change gives 0.70. A change of insulator was 0.69 eV off for electrons, against 0.64, and 0.87 for holes, against 0.92. Without silica, both were about twice as far off as predicting no change. Against internal photoemission, the conduction edges of insulators other than silica lay 0.5 eV too low on silicon, on average, and 0.5 eV too high on germanium. Barriers for holes were 0.7 eV too high on average, and Al₂O₃'s and HfO₂'s on silicon 0.9 to 2.3 eV too high. Nine of the alloy channels weren't compared, SiGe among them. The channel's gap, which the barrier for electrons subtracts, is unchecked, as are the density, the permittivity and the bonds.", "properties": {}}, "known_limit": "Where our DFT code holds a lanthanide's 4f shell in the core, it uses pslibrary's PAW files with an added f projector. That projector was set by agreement with VASP, so a repeat in VASP isn't wholly independent.", "caveats": ["The potential feels no long-range field, and it sets where the ions near the interface end up, and so the interface's dipole. Melting eight pairs again in r²SCAN moved their mean barriers by up to 0.7 eV, and the standard errors leave that out.", "A stack has a gap if r²SCAN gives it over 0.3 eV at its one k-point. The others are averaged in, and the mean is unsound if they are the majority.", "The learned potential treated Dy as Y. DFT has Dy with its 4f shell in the core, so the edges leave out any 4f levels.", "By our own rule, a cell is partly crystallised if its cations' strongest Bragg peak is over half a perfect crystal's. Glassy ones have 0.15 to 0.4 of it, and some lie between.", "The hybrid's gaps of these glasses can miss those of real films by about 2 eV either way. Silica's is 9.9 eV against a measured 8.9 (Afanas'ev and Stesmans, 2000)."], "this_stack": {"electron_barrier_ev": 0.398, "hole_barrier_ev": 3.671, "r2scan_gap_at_one_k_point_ev": 1.081}, "mean_of_all_stacks": {"electron_barrier_ev": 0.419, "hole_barrier_ev": 3.65, "percent_with_a_gap": 100.0}, "partly_crystallised": false, "strongest_bragg_peak_of_the_cations": 0.187, "mean_atom_of_the_channel_faces": {"bonds_to_insulator_anions": 2.0, "bonds_to_insulator_cations": 0.0, "bonds_along_the_face": 0.0, "share_with_under_four_bonds": 0.0}, "largest_force_left_ev_angstrom": 0.204, "quench_ps": 14.7, "structure_from_learned_potential": {"lattice_angstrom": [[11.229, 0.0, 0.0], [0.0, 11.229, 0.0], [0.0, 0.0, 33.077]], "sites_fractional": [["Ge", 0.0279, 0.0096, 0.4321], ["Ge", 0.2439, 0.2319, 0.4263], ["Ge", 0.0233, 0.5161, 0.4246], ["Ge", 0.2443, 0.7223, 0.4211], ["Ge", 0.5035, 0.0147, 0.4278], ["Ge", 0.7185, 0.2406, 0.4174], ["Ge", 0.5198, 0.5181, 0.4186], ["Ge", 0.7188, 0.7343, 0.4265], ["Ge", 0.3721, 0.121, 0.3809], ["Ge", 0.3756, 0.6188, 0.3763], ["Ge", 0.8782, 0.1182, 0.3868], ["Ge", 0.8703, 0.6244, 0.3853], ["Si", 0.129, 0.3729, 0.3835], ["Si", 0.1275, 0.8719, 0.3844], ["Si", 0.6199, 0.3775, 0.375], ["Si", 0.6199, 0.8775, 0.3833], ["Si", 0.2461, 0.9946, 0.3408], ["Si", 0.2476, 0.4926, 0.3392], ["Si", 0.7502, 0.9978, 0.3424], ["Si", 0.7526, 0.5006, 0.3396], ["Ge", 0.9996, 0.2485, 0.3421], ["Ge", 0.998, 0.7517, 0.3421], ["Ge", 0.4948, 0.2484, 0.3379], ["Ge", 0.5006, 0.7547, 0.3393], ["Ge", 0.1264, 0.1236, 0.2971], ["Ge", 0.3736, 0.3764, 0.2971], ["Ge", 0.1264, 0.6236, 0.2971], ["Ge", 0.3736, 0.8764, 0.2971], ["Ge", 0.6264, 0.1236, 0.2971], ["Ge", 0.8736, 0.3764, 0.2971], ["Ge", 0.6264, 0.6236, 0.2971], ["Ge", 0.8736, 0.8764, 0.2971], ["Ge", 0.0014, 0.9986, 0.2537], ["Ge", 0.2486, 0.2514, 0.2537], ["Ge", 0.0014, 0.4986, 0.2537], ["Ge", 0.2486, 0.7514, 0.2537], ["Ge", 0.5014, 0.9986, 0.2537], ["Ge", 0.7486, 0.2514, 0.2537], ["Ge", 0.5014, 0.4986, 0.2537], ["Ge", 0.7486, 0.7514, 0.2537], ["Ge", 0.3736, 0.1236, 0.2112], ["Ge", 0.3736, 0.6236, 0.2112], ["Ge", 0.8736, 0.1236, 0.2112], ["Ge", 0.8736, 0.6236, 0.2112], ["Si", 0.1264, 0.3764, 0.2112], ["Si", 0.1264, 0.8764, 0.2112], ["Si", 0.6264, 0.3764, 0.2112], ["Si", 0.6264, 0.8764, 0.2112], ["Si", 0.2486, 0.9986, 0.1697], ["Si", 0.2486, 0.4986, 0.1697], ["Si", 0.7486, 0.9986, 0.1697], ["Si", 0.7486, 0.4986, 0.1697], ["Ge", 0.0014, 0.2514, 0.1697], ["Ge", 0.0014, 0.7514, 0.1697], ["Ge", 0.5014, 0.2514, 0.1697], ["Ge", 0.5014, 0.7514, 0.1697], ["Ge", 0.1264, 0.1236, 0.1273], ["Ge", 0.3736, 0.3764, 0.1273], ["Ge", 0.1264, 0.6236, 0.1273], ["Ge", 0.3736, 0.8764, 0.1273], ["Ge", 0.6264, 0.1236, 0.1273], ["Ge", 0.8736, 0.3764, 0.1273], ["Ge", 0.6264, 0.6236, 0.1273], ["Ge", 0.8736, 0.8764, 0.1273], ["Ge", 0.008, 0.9962, 0.083], ["Ge", 0.2488, 0.2508, 0.0832], ["Ge", 0.0011, 0.5051, 0.0843], ["Ge", 0.2498, 0.747, 0.0813], ["Ge", 0.4966, 0.0074, 0.0834], ["Ge", 0.7509, 0.2479, 0.0815], ["Ge", 0.5044, 0.5003, 0.0817], ["Ge", 0.7456, 0.7533, 0.0837], ["Ge", 0.3681, 0.1248, 0.0375], ["Ge", 0.382, 0.6273, 0.0375], ["Ge", 0.8885, 0.1233, 0.0403], ["Ge", 0.8708, 0.626, 0.0412], ["Si", 0.1368, 0.3912, 0.0441], ["Si", 0.13, 0.8757, 0.0378], ["Si", 0.6298, 0.377, 0.0382], ["Si", 0.6301, 0.8915, 0.0439], ["Si", 0.2762, 0.9713, 0.9958], ["Si", 0.2713, 0.486, 0.9977], ["Si", 0.7661, 0.9949, 0.001], ["Si", 0.7826, 0.4748, 0.9994], ["Ge", 0.003, 0.2788, 0.003], ["Ge", 0.9662, 0.778, 0.9976], ["Ge", 0.4777, 0.2748, 0.9956], ["Ge", 0.5023, 0.7792, 0.9993], ["Ga", 0.0952, 0.8864, 0.6275], ["O", 0.3875, 0.8845, 0.9839], ["O", 0.3992, 0.4042, 0.5477], ["Ga", 0.608, 0.3836, 0.6584], ["Ga", 0.7094, 0.7826, 0.6579], ["Ga", 0.3251, 0.8743, 0.7845], ["O", 0.7222, 0.1695, 0.7753], ["Ga", 0.2214, 0.6065, 0.9095], ["O", 0.6183, 0.1298, 0.4407], ["O", 0.1479, 0.4257, 0.5355], ["O", 0.1555, 0.1067, 0.4444], ["Ga", 0.0798, 0.4412, 0.6229], ["O", 0.8539, 0.108, 0.8887], ["Dy", 0.6433, 0.0778, 0.5089], ["O", 0.4593, 0.9961, 0.4795], ["O", 0.5226, 0.8027, 0.6707], ["O", 0.5865, 0.2807, 0.703], ["O", 0.029, 0.522, 0.8123], ["Ga", 0.5167, 0.6472, 0.6898], ["Ga", 0.6122, 0.0492, 0.7815], ["O", 0.4378, 0.4557, 0.4577], ["O", 0.28, 0.6617, 0.5492], ["O", 0.7106, 0.9306, 0.8087], ["Dy", 0.8846, 0.8026, 0.7484], ["Ga", 0.9588, 0.5328, 0.8649], ["O", 0.8958, 0.019, 0.7354], ["O", 0.3693, 0.3885, 0.9825], ["Dy", 0.3218, 0.1478, 0.8301], ["O", 0.838, 0.8774, 0.9821], ["O", 0.1409, 0.6129, 0.4389], ["Ga", 0.712, 0.1417, 0.9172], ["Ga", 0.7169, 0.2977, 0.7378], ["O", 0.8069, 0.5832, 0.8776], ["Ga", 0.0598, 0.038, 0.7155], ["O", 0.2177, 0.817, 0.6524], ["O", 0.9261, 0.6188, 0.7191], ["O", 0.4102, 0.3101, 0.8641], ["O", 0.4917, 0.0425, 0.8194], ["Ga", 0.8183, 0.5608, 0.6791], ["O", 0.3336, 0.8689, 0.7286], ["O", 0.6169, 0.0847, 0.5769], ["O", 0.334, 0.4847, 0.7929], ["Ga", 0.4327, 0.3455, 0.4959], ["Ga", 0.5246, 0.3398, 0.9025], ["O", 0.033, 0.6739, 0.5128], ["O", 0.741, 0.3568, 0.4529], ["O", 0.5882, 0.8486, 0.5352], ["O", 0.1005, 0.9261, 0.877], ["Ga", 0.2015, 0.79, 0.7053], ["Ga", 0.1384, 0.7591, 0.5413], ["Ga", 0.3307, 0.0385, 0.6143], ["O", 0.9352, 0.2753, 0.8133], ["O", 0.9912, 0.9668, 0.4807], ["O", 0.2477, 0.4646, 0.6174], ["Ga", 0.5153, 0.9494, 0.8674], ["Ga", 0.4552, 0.9325, 0.6966], ["O", 0.7309, 0.7066, 0.7792], ["O", 0.9742, 0.4485, 0.4703], ["Ga", 0.3044, 0.4293, 0.8472], ["O", 0.1658, 0.0291, 0.6084], ["O", 0.844, 0.6858, 0.6408], ["O", 0.9615, 0.7221, 0.9466], ["O", 0.0741, 0.1585, 0.5249], ["O", 0.0653, 0.2853, 0.6056], ["O", 0.7016, 0.889, 0.6148], ["Ga", 0.4462, 0.1872, 0.7121], ["Ga", 0.023, 0.7971, 0.9008], ["O", 0.7254, 0.447, 0.7558], ["Ga", 0.0318, 0.2875, 0.7097], ["O", 0.1798, 0.4485, 0.8855], ["O", 0.653, 0.0122, 0.887], ["O", 0.2037, 0.7673, 0.9221], ["O", 0.4899, 0.5136, 0.6592], ["Ga", 0.6261, 0.7815, 0.8131], ["O", 0.8252, 0.1717, 0.4983], ["O", 0.2013, 0.6336, 0.7199], ["Ga", 0.364, 0.4068, 0.6513], ["O", 0.5834, 0.4953, 0.9007], ["O", 0.0355, 0.801, 0.585], ["Ga", 0.0647, 0.3622, 0.7982], ["Ga", 0.914, 0.6838, 0.5906], ["O", 0.7615, 0.4234, 0.6581], ["Ga", 0.7695, 0.0494, 0.5996], ["O", 0.38, 0.2137, 0.7644], ["Ga", 0.7524, 0.8078, 0.5246], ["O", 0.7953, 0.9653, 0.5369], ["O", 0.515, 0.2363, 0.9453], ["O", 0.339, 0.7681, 0.459], ["O", 0.355, 0.5843, 0.8736], ["Dy", 0.7536, 0.7293, 0.9261], ["O", 0.2154, 0.3132, 0.812], ["O", 0.8622, 0.84, 0.8831], ["O", 0.0828, 0.1654, 0.6769], ["O", 0.2012, 0.5443, 0.9609], ["O", 0.6144, 0.6239, 0.4427], ["O", 0.3116, 0.2454, 0.4756], ["O", 0.5431, 0.2474, 0.5213], ["O", 0.8766, 0.2684, 0.727], ["Ga", 0.0338, 0.1264, 0.624], ["Ga", 0.2943, 0.3554, 0.7573], ["O", 0.6809, 0.646, 0.6921], ["O", 0.8028, 0.681, 0.5517], ["O", 0.7683, 0.1182, 0.6502], ["O", 0.07, 0.1636, 0.7539], ["Ga", 0.854, 0.3323, 0.4905], ["O", 0.7547, 0.5341, 0.9555], ["O", 0.941, 0.0382, 0.82], ["O", 0.3353, 0.3285, 0.6994], ["Ga", 0.4696, 0.2579, 0.5723], ["O", 0.0126, 0.7958, 0.8029], ["Ga", 0.2422, 0.9217, 0.9096], ["O", 0.2126, 0.0115, 0.9547], ["Ga", 0.7625, 0.4452, 0.9063], ["O", 0.7555, 0.8166, 0.4689], ["Ga", 0.0516, 0.2964, 0.551], ["O", 0.3982, 0.0659, 0.6672], ["O", 0.6909, 0.296, 0.8982], ["O", 0.2233, 0.8938, 0.5261], ["O", 0.469, 0.804, 0.7949], ["O", 0.5345, 0.0397, 0.731], ["O", 0.5494, 0.598, 0.8174], ["O", 0.5831, 0.7474, 0.9557], ["O", 0.8776, 0.3707, 0.9885], ["O", 0.71, 0.0816, 0.9681], ["O", 0.9122, 0.3835, 0.539], ["O", 0.1175, 0.1989, 0.8744], ["Dy", 0.3969, 0.8053, 0.5186], ["Ga", 0.4018, 0.6356, 0.7885], ["Ga", 0.8022, 0.9727, 0.8571], ["Ga", 0.0716, 0.5442, 0.7159], ["O", 0.363, 0.986, 0.8806], ["Ga", 0.9298, 0.0618, 0.5232], ["O", 0.0719, 0.6567, 0.8722], ["O", 0.4921, 0.6048, 0.7421], ["O", 0.489, 0.3129, 0.6247], ["Ga", 0.6418, 0.5726, 0.7675], ["Ga", 0.5166, 0.6175, 0.8725], ["O", 0.0123, 0.5493, 0.5887], ["Ga", 0.5663, 0.923, 0.5855], ["Ga", 0.1102, 0.6701, 0.8151], ["Ga", 0.0748, 0.9387, 0.8215], ["O", 0.9383, 0.395, 0.8947], ["O", 0.9212, 0.0952, 0.5826], ["Ga", 0.9003, 0.1538, 0.7712], ["O", 0.0316, 0.4336, 0.6756], ["O", 0.4077, 0.912, 0.5893], ["O", 0.2584, 0.7221, 0.8004], ["Ga", 0.8292, 0.0121, 0.6836], ["O", 0.582, 0.7797, 0.8696], ["O", 0.1185, 0.3991, 0.7451], ["O", 0.0819, 0.2577, 0.9583], ["O", 0.7672, 0.8703, 0.6996], ["Dy", 0.2456, 0.0809, 0.5138], ["Ga", 0.091, 0.3261, 0.9095], ["O", 0.2233, 0.9871, 0.8038], ["Ga", 0.2742, 0.5027, 0.5609], ["O", 0.3467, 0.1494, 0.571], ["Ga", 0.0094, 0.5222, 0.5258], ["Ga", 0.9681, 0.1731, 0.8568], ["O", 0.9798, 0.9751, 0.6562], ["O", 0.0811, 0.8799, 0.7279]]}, "structure_after_r2scan": {"lattice_angstrom": [[11.229, 0.0, 0.0], [0.0, 11.229, 0.0], [0.0, 0.0, 33.077]], "sites_fractional": [["Ge", 0.0275, 0.008, 0.4317], ["Ge", 0.2418, 0.2302, 0.4255], ["Ge", 0.0222, 0.5151, 0.424], ["Ge", 0.238, 0.7199, 0.4201], ["Ge", 0.5023, 0.0149, 0.4264], ["Ge", 0.7187, 0.2384, 0.418], ["Ge", 0.52, 0.5168, 0.421], ["Ge", 0.7166, 0.7381, 0.4264], ["Ge", 0.3713, 0.1224, 0.3803], ["Ge", 0.3747, 0.6153, 0.3778], ["Ge", 0.8783, 0.1185, 0.3874], ["Ge", 0.8684, 0.6252, 0.3863], ["Si", 0.128, 0.3731, 0.3835], ["Si", 0.1257, 0.8717, 0.3844], ["Si", 0.6204, 0.3774, 0.3768], ["Si", 0.6179, 0.8768, 0.383], ["Si", 0.2453, 0.9942, 0.3403], ["Si", 0.2482, 0.4921, 0.3388], ["Si", 0.7494, 0.9979, 0.3421], ["Si", 0.7519, 0.5006, 0.3399], ["Ge", 0.9996, 0.2479, 0.3418], ["Ge", 0.997, 0.7505, 0.3416], ["Ge", 0.4966, 0.2501, 0.3378], ["Ge", 0.4988, 0.752, 0.3392], ["Ge", 0.1264, 0.1236, 0.2971], ["Ge", 0.3736, 0.3764, 0.2971], ["Ge", 0.1264, 0.6236, 0.2971], ["Ge", 0.3736, 0.8764, 0.2971], ["Ge", 0.6264, 0.1236, 0.2971], ["Ge", 0.8736, 0.3764, 0.2971], ["Ge", 0.6264, 0.6236, 0.2971], ["Ge", 0.8736, 0.8764, 0.2971], ["Ge", 0.0014, 0.9986, 0.2537], ["Ge", 0.2486, 0.2514, 0.2537], ["Ge", 0.0014, 0.4986, 0.2537], ["Ge", 0.2486, 0.7514, 0.2537], ["Ge", 0.5014, 0.9986, 0.2537], ["Ge", 0.7486, 0.2514, 0.2537], ["Ge", 0.5014, 0.4986, 0.2537], ["Ge", 0.7486, 0.7514, 0.2537], ["Ge", 0.3736, 0.1236, 0.2112], ["Ge", 0.3736, 0.6236, 0.2112], ["Ge", 0.8736, 0.1236, 0.2112], ["Ge", 0.8736, 0.6236, 0.2112], ["Si", 0.1264, 0.3764, 0.2112], ["Si", 0.1264, 0.8764, 0.2112], ["Si", 0.6264, 0.3764, 0.2112], ["Si", 0.6264, 0.8764, 0.2112], ["Si", 0.2486, 0.9986, 0.1697], ["Si", 0.2486, 0.4986, 0.1697], ["Si", 0.7486, 0.9986, 0.1697], ["Si", 0.7486, 0.4986, 0.1697], ["Ge", 0.0014, 0.2514, 0.1697], ["Ge", 0.0014, 0.7514, 0.1697], ["Ge", 0.5014, 0.2514, 0.1697], ["Ge", 0.5014, 0.7514, 0.1697], ["Ge", 0.1264, 0.1236, 0.1273], ["Ge", 0.3736, 0.3764, 0.1273], ["Ge", 0.1264, 0.6236, 0.1273], ["Ge", 0.3736, 0.8764, 0.1273], ["Ge", 0.6264, 0.1236, 0.1273], ["Ge", 0.8736, 0.3764, 0.1273], ["Ge", 0.6264, 0.6236, 0.1273], ["Ge", 0.8736, 0.8764, 0.1273], ["Ge", 0.0065, 0.9964, 0.0836], ["Ge", 0.2482, 0.251, 0.0833], ["Ge", 0.0008, 0.5043, 0.0845], ["Ge", 0.2495, 0.7465, 0.082], ["Ge", 0.4957, 0.0072, 0.0838], ["Ge", 0.7499, 0.2483, 0.082], ["Ge", 0.5027, 0.5005, 0.0821], ["Ge", 0.7446, 0.7541, 0.0841], ["Ge", 0.3659, 0.1231, 0.0373], ["Ge", 0.3803, 0.6271, 0.0375], ["Ge", 0.8859, 0.1226, 0.0407], ["Ge", 0.8677, 0.6241, 0.0415], ["Si", 0.1349, 0.3899, 0.0437], ["Si", 0.128, 0.8739, 0.0387], ["Si", 0.6263, 0.3758, 0.0385], ["Si", 0.6275, 0.8904, 0.0438], ["Si", 0.2732, 0.9679, 0.997], ["Si", 0.2685, 0.4869, 0.9979], ["Si", 0.765, 0.9924, 0.0018], ["Si", 0.7792, 0.4717, 0.0004], ["Ge", 0.0006, 0.2766, 0.0036], ["Ge", 0.965, 0.7745, 0.9986], ["Ge", 0.4738, 0.2746, 0.9965], ["Ge", 0.5008, 0.7779, 0.9996], ["Ga", 0.0852, 0.8649, 0.6334], ["O", 0.383, 0.8803, 0.984], ["O", 0.4019, 0.3905, 0.55], ["Ga", 0.6021, 0.3698, 0.66], ["Ga", 0.7244, 0.7692, 0.6531], ["Ga", 0.3297, 0.8769, 0.7885], ["O", 0.7109, 0.1585, 0.7783], ["Ga", 0.2086, 0.6049, 0.9087], ["O", 0.6194, 0.1255, 0.4409], ["O", 0.1562, 0.4124, 0.5353], ["O", 0.1557, 0.1046, 0.4449], ["Ga", 0.0783, 0.4311, 0.6242], ["O", 0.8498, 0.1, 0.8889], ["Dy", 0.6429, 0.0672, 0.5074], ["O", 0.4547, 0.9932, 0.4783], ["O", 0.5009, 0.792, 0.6744], ["O", 0.5781, 0.2702, 0.7053], ["O", 0.024, 0.515, 0.8115], ["Ga", 0.5156, 0.6378, 0.6904], ["Ga", 0.6024, 0.0372, 0.7834], ["O", 0.4469, 0.463, 0.4639], ["O", 0.2826, 0.6501, 0.5493], ["O", 0.7059, 0.9209, 0.8092], ["Dy", 0.8703, 0.7964, 0.7507], ["Ga", 0.9536, 0.5345, 0.8637], ["O", 0.876, 0.0171, 0.7353], ["O", 0.3662, 0.3885, 0.9832], ["Dy", 0.3127, 0.144, 0.833], ["O", 0.8376, 0.875, 0.9836], ["O", 0.1332, 0.6159, 0.4413], ["Ga", 0.7094, 0.138, 0.9172], ["Ga", 0.7035, 0.2885, 0.7417], ["O", 0.8008, 0.582, 0.8777], ["Ga", 0.0412, 0.0355, 0.7165], ["O", 0.1661, 0.7569, 0.6627], ["O", 0.9033, 0.61, 0.72], ["O", 0.4056, 0.3069, 0.8644], ["O", 0.4772, 0.0248, 0.8198], ["Ga", 0.8173, 0.5501, 0.6747], ["O", 0.3147, 0.8668, 0.7317], ["O", 0.612, 0.0792, 0.5766], ["O", 0.3252, 0.4831, 0.7931], ["Ga", 0.4348, 0.3391, 0.4968], ["Ga", 0.5201, 0.3371, 0.9032], ["O", 0.0261, 0.6648, 0.5196], ["O", 0.7395, 0.3486, 0.4559], ["O", 0.5827, 0.8502, 0.5351], ["O", 0.0896, 0.9263, 0.8773], ["Ga", 0.179, 0.7853, 0.7155], ["Ga", 0.1433, 0.7517, 0.5429], ["Ga", 0.3282, 0.0306, 0.6161], ["O", 0.9294, 0.2643, 0.8155], ["O", 0.9947, 0.9599, 0.4806], ["O", 0.2461, 0.455, 0.619], ["Ga", 0.5053, 0.9456, 0.8707], ["Ga", 0.4423, 0.9216, 0.6996], ["O", 0.7223, 0.6961, 0.7805], ["O", 0.9759, 0.4432, 0.4701], ["Ga", 0.2991, 0.4269, 0.8483], ["O", 0.1657, 0.0071, 0.6183], ["O", 0.8586, 0.6738, 0.6381], ["O", 0.9582, 0.7192, 0.9475], ["O", 0.0834, 0.1425, 0.5272], ["O", 0.0719, 0.2735, 0.6069], ["O", 0.6966, 0.8807, 0.6141], ["Ga", 0.4376, 0.1763, 0.7143], ["Ga", 0.0201, 0.7898, 0.9002], ["O", 0.7041, 0.4225, 0.77], ["Ga", 0.017, 0.2826, 0.7113], ["O", 0.1743, 0.4413, 0.8859], ["O", 0.6454, 0.0127, 0.886], ["O", 0.1947, 0.768, 0.9218], ["O", 0.484, 0.4983, 0.6622], ["Ga", 0.6174, 0.7753, 0.814], ["O", 0.828, 0.1612, 0.4994], ["O", 0.1472, 0.6424, 0.744], ["Ga", 0.3607, 0.3924, 0.6525], ["O", 0.5782, 0.4925, 0.9013], ["O", 0.0396, 0.7944, 0.5861], ["Ga", 0.0563, 0.3535, 0.7997], ["Ga", 0.9219, 0.672, 0.5856], ["O", 0.7562, 0.4072, 0.6607], ["Ga", 0.7692, 0.0394, 0.5973], ["O", 0.3748, 0.2067, 0.7667], ["Ga", 0.7464, 0.8044, 0.525], ["O", 0.7957, 0.9598, 0.5394], ["O", 0.5082, 0.2342, 0.946], ["O", 0.3337, 0.7635, 0.4585], ["O", 0.3472, 0.5792, 0.8759], ["Dy", 0.7555, 0.7219, 0.9287], ["O", 0.2093, 0.3084, 0.812], ["O", 0.8555, 0.8332, 0.8841], ["O", 0.0654, 0.1616, 0.6782], ["O", 0.1985, 0.5451, 0.9607], ["O", 0.6119, 0.629, 0.4433], ["O", 0.3137, 0.2431, 0.4746], ["O", 0.539, 0.2321, 0.5212], ["O", 0.8637, 0.2683, 0.7304], ["Ga", 0.0335, 0.1134, 0.6252], ["Ga", 0.2886, 0.3475, 0.7592], ["O", 0.6757, 0.6357, 0.6817], ["O", 0.7921, 0.6796, 0.5538], ["O", 0.761, 0.107, 0.6482], ["O", 0.0556, 0.1588, 0.7549], ["Ga", 0.8583, 0.3215, 0.4907], ["O", 0.7526, 0.5286, 0.9558], ["O", 0.9344, 0.0269, 0.8199], ["O", 0.3263, 0.3189, 0.7012], ["Ga", 0.4714, 0.24, 0.5729], ["O", 0.0058, 0.7831, 0.8039], ["Ga", 0.2299, 0.9239, 0.9108], ["O", 0.206, 0.0104, 0.9566], ["Ga", 0.7596, 0.4421, 0.9059], ["O", 0.7454, 0.8236, 0.4698], ["Ga", 0.061, 0.2825, 0.5519], ["O", 0.3885, 0.0586, 0.6705], ["O", 0.6865, 0.2928, 0.8993], ["O", 0.2301, 0.8844, 0.5274], ["O", 0.4734, 0.7995, 0.7877], ["O", 0.5244, 0.0283, 0.7333], ["O", 0.5387, 0.5975, 0.8202], ["O", 0.5797, 0.7432, 0.9553], ["O", 0.8737, 0.3674, 0.9904], ["O", 0.709, 0.0767, 0.9676], ["O", 0.9225, 0.3684, 0.5388], ["O", 0.1157, 0.1928, 0.8745], ["Dy", 0.3978, 0.7906, 0.5163], ["Ga", 0.399, 0.633, 0.7883], ["Ga", 0.796, 0.9647, 0.8581], ["Ga", 0.0472, 0.5349, 0.7206], ["O", 0.3545, 0.9887, 0.8834], ["Ga", 0.9344, 0.0526, 0.5236], ["O", 0.0688, 0.6504, 0.8723], ["O", 0.4931, 0.5907, 0.7429], ["O", 0.4847, 0.2976, 0.626], ["Ga", 0.6346, 0.5588, 0.7734], ["Ga", 0.5061, 0.6169, 0.8758], ["O", 0.0141, 0.534, 0.5883], ["Ga", 0.5597, 0.919, 0.5862], ["Ga", 0.1133, 0.6586, 0.8036], ["Ga", 0.0696, 0.9261, 0.821], ["O", 0.9324, 0.3961, 0.894], ["O", 0.9245, 0.0861, 0.5835], ["Ga", 0.8879, 0.1472, 0.7732], ["O", 0.0207, 0.4333, 0.6764], ["O", 0.4048, 0.8999, 0.5955], ["O", 0.2656, 0.7245, 0.8065], ["Ga", 0.816, 0.0023, 0.683], ["O", 0.5646, 0.7801, 0.8696], ["O", 0.1062, 0.3915, 0.7458], ["O", 0.0699, 0.252, 0.9572], ["O", 0.7635, 0.8552, 0.6979], ["Dy", 0.255, 0.0705, 0.51], ["Ga", 0.082, 0.3224, 0.909], ["O", 0.2179, 0.9829, 0.8062], ["Ga", 0.2785, 0.491, 0.5624], ["O", 0.3429, 0.1355, 0.5719], ["Ga", 0.0197, 0.5062, 0.5241], ["Ga", 0.9682, 0.1575, 0.8573], ["O", 0.9715, 0.9643, 0.6586], ["O", 0.0639, 0.8843, 0.7344]]}, "definitions": "The barrier for holes is the channel's valence edge less the insulator's, and that for electrons is the insulator's conduction edge less the channel's. By our own rule, the glass's valence edge passes over one filled level for every 20 anions, which in oxides usually puts it 0.2 to 0.7 eV under the highest, and with nitrogen can put it further. Its conduction edge passes over up to as many empty levels that are spread over fewer than ten atoms.", "run_times": ["r²SCAN and HSE06 on the channel's crystal in our DFT code (8 atoms): 227 s on 16 vCPUs (AMD EPYC).", "melt, quench and vibrations of the glass with PET-MAD, 6 runs (120 atoms): 1,575 to 2,671 s each on 4 vCPUs (AMD EPYC, Intel Xeon).", "r²SCAN relaxation of the glass in our DFT code, 6 runs (120 atoms): 193 to 624 s each on 16 vCPUs (AMD EPYC, Intel Xeon).", "levels of the glass in our DFT code, once with HSE06 and twice with dielectric-dependent PBE0, 6 runs (120 atoms): 369 to 720 s each on 16 vCPUs (AMD EPYC).", "melt and quench of the insulator on the channel with PET-MAD, 10 runs (249 atoms): 960 to 1,653 s each on 16 vCPUs (AMD EPYC, Intel Xeon).", "r²SCAN relaxation of the stack in our DFT code, 10 runs (249 atoms): 240 to 558 s each on 16 vCPUs (AMD EPYC, Intel Xeon)."]}